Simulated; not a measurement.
{"formula": "RbAgPuSe2S", "space_group": "P2_1/m", "property": "Bader charges", "method": {"name": "r²SCAN+rVV10, with Bader's analysis of the density", "program": "our DFT code", "known_error": "In our tests on over 100 crystals, our DFT code's and VASP's mean charges of an element differed by 0.01 e in the median, and by about 0.3 e at most, in perchlorates, where our DFT code's match a calculation with all the electrons."}, "notes": ["Sites are numbered by element in the order of the structure's list, and are given only where an element's atoms differ by 0.05 e or more.", "A Bader charge is not an oxidation state: in a salt it's usually smaller, and in an alloy it also counts how the atoms share the space.", "Our own script averages the atoms' charges, and gives any maximum of the density on a bond between two like atoms of a non-metal or metalloid to those atoms.", "Electrons between the atoms, as in an electride, count as an atom's unless the density has a maximum there.", "The values leave out spin–orbit coupling.", "The remaining notes are on the crystal's structure and ground state.", "A partly filled 5f shell has several states in r²SCAN, and a calculation can end in one that is up to 0.1 eV per atom above the lowest, with another gap and another ranking of the magnetic orders.", "r²SCAN puts the filled 5f levels of plutonium too high and the empty ones too low, which can close a gap.", "The ground state's band edges weren't searched for again with spin–orbit coupling, so its gap with that may be too wide. The ground state's two gaps alone don't show whether spin–orbit coupling has inverted the bands.", "r²SCAN+rVV10 can give a metal moments that are too large, or that the real one lacks, and can choose the wrong order."], "caution": "The crystal's structure or ground state is in some doubt; see the notes after the results.", "structure": {"cell": {"a": 8.557, "b": 4.203, "c": 9.859, "beta": 108.19}, "sites": [["Rb", "2e", 0.2629, 0.25, 0.234], ["Ag", "2e", 0.4242, 0.25, 0.9031], ["Pu", "2e", 0.8225, 0.25, 0.3515], ["Se", "2e", 0.3916, 0.25, 0.6283], ["Se", "2e", 0.7532, 0.25, 0.0555], ["S", "2e", 0.9673, 0.25, 0.6393]], "relaxed_in": "r²SCAN+rVV10", "starting_structure": "a calculated one from the Open Quantum Materials Database"}, "values": {"mean_charges_e": {"Rb": 0.82, "Ag": 0.21, "Pu": 1.86, "Se": -0.89, "S": -1.12}, "charges_of_unlike_sites_e": {"Se1": -0.97, "Se2": -0.81}, "mean_basin_volumes_Å3": {"Rb": 28.2, "Ag": 20.0, "Pu": 19.5, "Se": 35.1, "S": 30.2}}, "ground_state": {"method": "r²SCAN+rVV10", "program": "our DFT code", "energy_above_hull_meV_per_atom": 17, "magnetic_order": "antiferromagnetic", "kind_of_order_is_decided_in_this_method": false}, "notes_on_the_results": {"notes": ["The remaining notes are on the crystal's structure and ground state.", "The ground state's moments on plutonium are the spins alone, without the orbital moments that spin–orbit coupling brings. The real moments on plutonium, and their order, may be quite different, or they may vanish.", "The magnetic order is undecided, since the lowest states are too close to rank with confidence."]}, "run_times": {"this_property": ["Our DFT code, r²SCAN+rVV10 single point with Bader charges (24 atoms, 140 k-points, spin-polarised): 3.0 min on 16 vCPUs (AMD EPYC)."]}}